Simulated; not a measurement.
{"material": "amorphous SiO₂/largely crystalline HfO₂ with an oxide layer of 50% Sc and 50% Sr", "family": "dipole layers between amorphous silica and largely crystalline hafnia", "design": {"dopant": "Sr", "codopant": "Sc", "share": 50}, "added_cations_1e14_per_cm2": {"Sc": 3.63, "Sr": 3.63}, "method": "Learned potentials made this structure. NEP89 quenched the two films, and PET-MAD relaxed them, and then, with every mass set to 25 u, melted the middle of the stack at 5000 K, held it at 3200 K for 4.5 ps, cooled it to 1400 K in 9 ps and then to 100 K, and relaxed it. r²SCAN at 500 eV (PAW, Γ point, dipole correction) then relaxed it for up to 12 steps, towards 0.12 eV/Å. Atoms tagged 0 stayed where the potentials put them, and those tagged 2 moved as one body. The undoped stacks' and crystalline oxides' values were calculated beforehand in the DFT code, with the same PAW files. A threshold shift is the vacuum step of a blank, which is the same stack with a layer of HfO₂, less this stack's.", "check_against_measurements": "This method missed its check: for six elements, differences between mean shifts were 0.32 V off, where 0.25 was allowed and predicting no change gives 0.44. That supports a large change's direction, and not its size. The other quantities are unchecked. Measured with Sc alone, in other stacks: −0.05 V for a whole film of its oxide, with fixed charge taken out (Adachi et al., ECS Transactions 11(4), 157, 2007). Measured with Sr alone, in other stacks: the most negative of five caps of unknown dose (Kirsch et al., Applied Physics Letters, 2008), whose shifts were 0.25 to 0.6 V in size (Sivasubramani et al., VLSI Symposium 2007).", "limits": "There is no silicon channel, gate metal or fixed charge, and the layer was put at the interface by hand. The potentials have no explicit long-range electrostatics. PET-MAD's energies favour large dipoles more than r²SCAN's do, so it probably exaggerates differences between layers. The slab's free faces can set its gap. The melt's height is fixed by an assumed volume for each oxide, which the added thickness mostly repeats.", "note": "This is one small glass. Its step scatters from glass to glass by 0.6 to 1.2 V, depending on the layer, so only the mean of many is a prediction. A state's shares are as the DFT code divides it among the atoms, and another division would give other shares.", "zero_of_the_shifts": "The blank only adds HfO₂ to HfO₂, which should shift nothing, yet its vacuum step lies 0.26 ± 0.05 V from that of the stack with no layer, for an unknown cause. So the zero of these shifts is unsure by about that much, and those from the blank were mostly more negative than the measured ones.", "threshold_shift_of_all_cells_V": {"mean": -0.715, "standard_error": 0.079, "cells": 128, "mean_from_the_stack_with_no_layer": -0.45}, "r2SCAN": {"vacuum_step_hafnia_less_silica_eV": -1.787, "slab_gap_eV": 3.189, "highest_filled_state_shares": {"Si": 0.04, "O": 0.94, "Hf": 0.0, "Sc": 0.0, "Sr": 0.02}, "lowest_empty_state_shares": {"Si": 0.0, "O": 0.4, "Hf": 0.6, "Sc": 0.0, "Sr": 0.0}, "threshold_shift_V": 0.414, "largest_force_left_eV_per_angstrom": 0.116, "dopants": {"Sc": {"effective_coordination_number": 4.61, "oxygen_bond_angstrom": 2.047, "share_of_its_oxygens_on_Si": 0.58, "share_of_its_oxygens_on_Hf": 0.68}, "Sr": {"effective_coordination_number": 4.95, "oxygen_bond_angstrom": 2.481, "share_of_its_oxygens_on_Si": 0.81, "share_of_its_oxygens_on_Hf": 0.33}}, "Si_O_Si_bridges": 37, "oxygens_on_one_Si": 23, "O_O_bonds": 0}, "structure_from_the_learned_potentials": {"cell_angstrom": [10.5, 10.5, 29.0], "elements": "Si Si Si O Si O Si O O O O Si Si Si Si O O Si O Si Si O O Si O Si O O Si O O Si O Si O Si Si O Si Si Si O O O O O O O O Si O O O O Si O O O O O O O O O O O O O O O O O O Hf Hf O O O O O O O O O Hf O O O O O O O O Hf O O O Hf O Hf O O Hf O Hf Hf Hf O O O Hf O O Hf Hf O O Hf O O Hf Hf O O O Hf Hf O O Hf Hf O Hf O O O O Hf Hf O O Hf O O Sc Sr Sr O Sc Sr O O Sc O O O O O Sr Sc O O", "tags": "101111000111011101011101101001101000010001110000010101001001000001010111211112112111222122212111221211221122222222112222112121111211212112121221111111111111111111", "positions_angstrom": [[4.365, 7.04, 10.81], [4.583, 10.281, 6.226], [9.173, 6.62, 14.495], [1.576, 2.369, 11.628], [9.768, 10.003, 10.737], [6.846, 3.392, 13.804], [7.96, 3.932, 8.612], [3.571, 0.845, 5.468], [2.392, 4.998, 7.73], [4.353, 4.258, 14.421], [5.684, 6.641, 9.851], [7.472, 6.124, 16.628], [2.43, 1.911, 5.985], [4.847, 0.318, 16.299], [5.964, 2.575, 10.311], [3.013, 0.908, 10.054], [4.439, 0.126, 7.829], [3.602, 5.428, 13.546], [9.932, 1.533, 7.484], [8.387, 3.489, 14.304], [9.231, 9.438, 13.503], [9.272, 7.775, 13.38], [4.771, 2.489, 9.007], [2.054, 0.822, 11.4], [7.47, 3.509, 10.168], [3.667, 1.329, 8.631], [3.136, 6.401, 9.867], [2.744, 3.464, 5.557], [8.448, 7.494, 6.783], [7.735, 5.054, 19.68], [2.256, 1.871, 18.872], [3.612, 7.319, 6.513], [2.243, 4.808, 12.927], [7.721, 10.218, 6.045], [0.664, 5.128, 5.864], [2.115, 6.365, 8.562], [6.062, 6.389, 8.252], [8.035, 9.879, 14.483], [2.249, 4.91, 6.105], [8.604, 1.15, 8.338], [9.87, 1.815, 5.881], [5.21, 3.587, 11.295], [9.896, 8.448, 10.365], [8.658, 6.067, 10.112], [9.361, 3.34, 5.543], [0.924, 1.578, 5.416], [7.606, 2.42, 8.153], [9.434, 7.773, 8.061], [8.337, 8.736, 5.742], [9.713, 7.08, 9.514], [4.711, 6.505, 7.391], [6.228, 1.1, 10.772], [7.852, 10.403, 7.657], [8.821, 10.023, 12.052], [9.651, 4.77, 6.287], [9.295, 4.494, 7.859], [0.683, 6.34, 9.272], [6.132, 10.405, 5.699], [3.072, 6.178, 5.457], [9.638, 2.893, 13.534], [4.128, 8.732, 5.927], [7.008, 7.414, 7.477], [8.808, 6.131, 5.952], [6.715, 4.896, 8.241], [2.352, 7.602, 7.523], [2.782, 0.302, 12.753], [8.712, 0.802, 5.301], [0.788, 10.427, 11.025], [2.51, 1.845, 7.612], [9.123, 0.619, 9.755], [8.011, 7.16, 15.518], [8.174, 2.719, 15.784], [8.629, 1.721, 23.625], [1.574, 6.966, 19.771], [8.567, 0.124, 19.632], [3.343, 6.675, 14.595], [4.487, 7.337, 17.466], [8.598, 3.472, 21.671], [1.858, 2.201, 14.792], [5.944, 1.14, 15.21], [0.944, 8.707, 23.699], [1.803, 9.231, 19.122], [4.553, 8.968, 20.014], [6.2, 5.297, 16.063], [4.753, 5.209, 22.155], [8.632, 8.713, 23.635], [8.596, 10.46, 21.679], [1.897, 6.858, 17.736], [5.873, 3.462, 21.859], [3.383, 1.714, 23.637], [8.601, 6.971, 21.67], [3.402, 4.105, 17.642], [0.628, 6.965, 21.87], [3.192, 3.523, 19.589], [4.099, 1.836, 16.411], [0.742, 3.928, 17.077], [3.384, 8.704, 23.625], [7.342, 6.962, 23.252], [1.199, 0.695, 16.769], [10.008, 5.217, 22.157], [6.056, 3.518, 17.769], [4.556, 1.863, 20.067], [7.337, 3.467, 23.252], [3.349, 6.943, 21.677], [5.698, 8.713, 18.391], [0.415, 9.453, 17.619], [10.009, 8.712, 22.168], [3.343, 10.466, 21.681], [3.344, 3.453, 21.672], [3.382, 5.2, 23.631], [10.009, 1.715, 22.164], [0.942, 1.715, 23.694], [0.939, 5.215, 23.689], [7.34, 10.464, 23.259], [3.252, 0.129, 19.536], [7.357, 8.844, 19.524], [0.621, 3.465, 21.873], [2.093, 10.46, 23.269], [6.193, 8.71, 23.683], [0.622, 10.462, 21.886], [6.568, 3.49, 19.712], [3.144, 7.9, 16.087], [6.188, 5.213, 23.681], [4.148, 10.202, 17.803], [8.629, 5.221, 23.622], [0.203, 5.885, 17.114], [5.702, 3.24, 15.5], [9.154, 0.079, 17.624], [7.39, 1.689, 19.357], [2.092, 6.956, 23.262], [8.56, 7.062, 19.403], [8.729, 5.243, 17.158], [4.752, 1.714, 22.161], [9.882, 8.677, 20.075], [6.19, 1.72, 23.684], [9.97, 1.455, 20.066], [6.288, 10.027, 16.929], [4.76, 8.708, 22.159], [2.147, 2.474, 16.781], [5.868, 10.464, 21.875], [9.748, 7.716, 17.702], [2.093, 3.461, 23.26], [5.874, 6.959, 21.861], [10.339, 5.959, 19.517], [7.81, 0.543, 15.954], [5.336, 10.314, 12.464], [3.069, 3.965, 10.558], [4.388, 8.519, 11.269], [1.822, 0.106, 14.663], [7.024, 5.242, 11.77], [4.426, 6.028, 12.183], [2.207, 5.188, 20.01], [1.065, 3.219, 13.325], [1.415, 8.824, 15.984], [3.942, 9.727, 15.355], [8.587, 5.167, 14.003], [0.12, 10.077, 13.983], [0.086, 6.294, 15.206], [9.325, 2.955, 18.135], [4.965, 5.312, 17.82], [6.916, 6.929, 17.958], [4.892, 4.8, 19.869]]}, "structure_after_r2SCAN": {"cell_angstrom": [10.5, 10.5, 29.0], "elements": "Si Si Si O Si O Si O O O O Si Si Si Si O O Si O Si Si O O Si O Si O O Si O O Si O Si O Si Si O Si Si Si O O O O O O O O Si O O O O Si O O O O O O O O O O O O O O O O O O Hf Hf O O O O O O O O O Hf O O O O O O O O Hf O O O Hf O Hf O O Hf O Hf Hf Hf O O O Hf O O Hf Hf O O Hf O O Hf Hf O O O Hf Hf O O Hf Hf O Hf O O O O Hf Hf O O Hf O O Sc Sr Sr O Sc Sr O O Sc O O O O O Sr Sc O O", "tags": "101111000111011101011101101001101000010001110000010101001001000001010111211112112111222122212111221211221122222222112222112121111211212112121221111111111111111111", "positions_angstrom": [[4.37, 7.156, 10.74], [4.583, 10.281, 6.226], [9.46, 6.879, 14.324], [1.607, 2.488, 11.541], [9.811, 10.063, 10.711], [6.971, 3.828, 13.687], [7.96, 3.932, 8.612], [3.571, 0.845, 5.468], [2.392, 4.998, 7.73], [4.408, 4.553, 14.362], [5.699, 6.709, 9.826], [7.636, 6.511, 16.427], [2.43, 1.911, 5.985], [4.995, 0.71, 16.103], [5.986, 2.626, 10.305], [3.025, 0.92, 10.048], [4.439, 0.126, 7.829], [3.637, 5.68, 13.463], [9.932, 1.533, 7.484], [8.527, 3.792, 14.137], [9.333, 9.702, 13.464], [9.646, 8.083, 13.283], [4.771, 2.489, 9.007], [2.063, 0.927, 11.377], [7.501, 3.545, 10.168], [3.667, 1.329, 8.631], [3.157, 6.435, 9.841], [2.744, 3.464, 5.557], [8.448, 7.494, 6.783], [7.841, 5.63, 19.504], [2.399, 2.348, 18.685], [3.612, 7.319, 6.513], [2.293, 5.044, 12.826], [7.721, 10.218, 6.045], [0.664, 5.128, 5.864], [2.115, 6.365, 8.562], [6.062, 6.389, 8.252], [8.075, 10.015, 14.416], [2.249, 4.91, 6.105], [8.604, 1.15, 8.338], [9.87, 1.815, 5.881], [5.227, 3.676, 11.246], [9.954, 8.517, 10.332], [8.689, 6.136, 10.135], [9.361, 3.34, 5.543], [0.924, 1.578, 5.416], [7.606, 2.42, 8.153], [9.434, 7.773, 8.061], [8.337, 8.736, 5.742], [9.742, 7.13, 9.519], [4.711, 6.505, 7.391], [6.261, 1.166, 10.787], [7.852, 10.403, 7.657], [8.848, 10.16, 11.999], [9.651, 4.77, 6.287], [9.295, 4.494, 7.859], [0.692, 6.352, 9.28], [6.132, 10.405, 5.699], [3.072, 6.178, 5.457], [9.656, 3.022, 13.342], [4.128, 8.732, 5.927], [7.008, 7.414, 7.477], [8.808, 6.131, 5.952], [6.715, 4.896, 8.241], [2.352, 7.602, 7.523], [2.823, 0.471, 12.728], [8.712, 0.802, 5.301], [0.816, 10.496, 11.051], [2.51, 1.845, 7.612], [9.161, 0.668, 9.74], [8.227, 7.418, 15.246], [8.301, 3.067, 15.624], [8.736, 2.265, 23.403], [1.755, 7.453, 19.613], [8.658, 0.612, 19.424], [3.401, 6.968, 14.47], [4.615, 7.784, 17.268], [8.705, 4.015, 21.448], [1.92, 2.567, 14.632], [6.08, 1.507, 14.998], [1.051, 9.251, 23.476], [1.96, 9.672, 18.969], [4.677, 9.458, 19.824], [6.342, 5.711, 15.872], [4.86, 5.753, 21.933], [8.739, 9.257, 23.412], [8.703, 11.004, 21.456], [2.05, 7.296, 17.572], [5.98, 4.006, 21.636], [3.49, 2.257, 23.415], [8.708, 7.515, 21.447], [3.566, 4.544, 17.41], [0.735, 7.509, 21.647], [3.339, 4.004, 19.364], [4.259, 2.233, 16.232], [0.913, 4.335, 16.967], [3.491, 9.248, 23.403], [7.449, 7.506, 23.029], [1.38, 1.11, 16.675], [10.115, 5.761, 21.934], [6.214, 3.982, 17.595], [4.689, 2.383, 19.864], [7.444, 4.011, 23.029], [3.456, 7.486, 21.455], [5.813, 9.162, 18.19], [0.518, 9.894, 17.501], [10.116, 9.256, 21.946], [3.45, 11.01, 21.458], [3.451, 3.997, 21.449], [3.489, 5.744, 23.409], [10.116, 2.258, 21.941], [1.049, 2.259, 23.471], [1.046, 5.759, 23.467], [7.447, 11.008, 23.037], [3.377, 0.618, 19.323], [7.462, 9.323, 19.328], [0.728, 4.008, 21.65], [2.2, 11.004, 23.046], [6.3, 9.254, 23.46], [0.729, 11.006, 21.663], [6.734, 4.022, 19.531], [3.216, 8.249, 15.918], [6.294, 5.757, 23.458], [4.312, 10.663, 17.636], [8.736, 5.765, 23.4], [0.354, 6.272, 17.026], [5.834, 3.608, 15.383], [9.272, 0.54, 17.42], [7.514, 2.202, 19.194], [2.199, 7.5, 23.04], [8.681, 7.572, 19.185], [8.88, 5.633, 17.006], [4.859, 2.258, 21.939], [9.99, 9.267, 19.824], [6.297, 2.263, 23.462], [10.083, 1.948, 19.844], [6.436, 10.462, 16.759], [4.867, 9.252, 21.936], [2.31, 2.904, 16.579], [5.975, 11.007, 21.652], [9.882, 8.145, 17.502], [2.2, 4.004, 23.038], [5.981, 7.503, 21.638], [10.482, 6.483, 19.387], [7.957, 0.881, 15.722], [5.298, 10.395, 12.431], [3.123, 4.005, 10.435], [4.345, 8.658, 11.117], [1.872, 0.462, 14.592], [7.021, 5.374, 11.692], [4.509, 6.214, 12.132], [2.353, 5.667, 19.797], [1.062, 3.485, 13.142], [1.523, 9.24, 15.861], [4.09, 10.078, 15.215], [8.946, 5.41, 13.808], [0.094, 10.552, 13.986], [0.342, 6.601, 15.111], [9.462, 3.303, 17.86], [5.101, 5.772, 17.59], [7.092, 7.425, 17.689], [5.026, 5.308, 19.641]]}, "run_times": ["melt and quench of 2 cells with the learned potential PET-MAD, 64 runs (162 atoms): 1,805 to 4,701 s each on 4 vCPUs (AMD EPYC, Intel Xeon).", "r²SCAN relaxation, 128 runs (162 atoms): 118 to 1,779 s each on 16 vCPUs (AMD EPYC, Intel Xeon).", "HSE06 single point, 4 runs (162 atoms): 430 to 992 s each on 16 vCPUs (AMD EPYC, Intel Xeon)."]}